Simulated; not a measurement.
{"formula": "CaV3O7", "space_group": "Pnma", "property": "magnetic ground state among collinear orders", "method": {"name": "r²SCAN+U (U = 1 eV on V)", "program": "dft", "known_error": "On oxides and halides with a U in our tests, it told rightly whether a magnet has a net moment or is an antiferromagnet in 158 of 184, missed measured ordered moments by 0.3 μB on average, and gave an order to 10 of 11 that really have none."}, "notes": ["The moments are spins alone, and a site's is that within a sphere whose radius is about 0.4 of its atom's shortest bond.", "A label such as V1 counts that element's sites, in the structure's order.", "A U can give moments to a compound with one d electron that really has none, as it does the metal SrVO₃, and VO₂, whose ions really pair."], "caution": "Some of these results are doubtful; see the notes after them.", "structure": {"cell": {"a": 10.5, "b": 10.348, "c": 5.275}, "sites": [["Ca", "4c", 0.0819, 0.25, 0.1941], ["V", "4c", 0.2897, 0.25, 0.7034], ["V", "8d", 0.1863, 0.5213, 0.7123], ["O", "4c", 0.4439, 0.25, 0.6878], ["O", "8d", 0.0397, 0.5677, 0.7307], ["O", "8d", 0.2202, 0.1198, 0.4707], ["O", "8d", 0.2263, 0.1201, 0.9463]], "relaxed_in": "r²SCAN+U (U = 1 eV on V)", "starting_structure": "a measured one from the Crystallography Open Database"}, "values": {"magnetic_order": "antiferromagnetic", "kind_of_order_is_decided_in_this_method": false, "net_moment_μB_per_formula_unit": 0.0, "site_moments_μB": {"V1": [0.71, -0.71], "V2": [0.69, -0.69], "O1": [0.09, -0.09], "O2": [0.09, -0.09]}, "list_of_orders": [{"order": "spins opposed in half of the V2–V2 pairs at 3.00 Å, none of the V1–V2 pairs at 3.01 Å, half at 3.58 Å and 3/4 of the V1–V1 pairs at 5.29 Å", "energy_meV_per_magnetic_atom": -0.4}, {"order": "spins opposed in none of the V2–V2 pairs at 3.00 Å, half of the V1–V2 pairs at 3.01 Å, half at 3.58 Å and none of the V1–V1 pairs at 5.29 Å", "energy_meV_per_magnetic_atom": 0.0}, {"order": "spins opposed in none of the V2–V2 pairs at 3.00 Å, half of the V1–V2 pairs at 3.01 Å, half at 3.58 Å and half of the V1–V1 pairs at 5.29 Å", "energy_meV_per_magnetic_atom": 0.0}, {"order": "parallel spins", "energy_meV_per_magnetic_atom": 0}, {"order": "the ground state's order (spins opposed in all of the V2–V2 pairs at 3.00 Å, none of the V1–V2 pairs at 3.01 Å, all at 3.58 Å and half of the V1–V1 pairs at 5.29 Å)", "energy_meV_per_magnetic_atom": 0.1}]}, "measured": ["The measured magnetic order is antiferromagnetic, in a stripe pattern, by neutron diffraction, at low temperature (quoted by Fudamoto et al., “μSR studies of two-dimensional antiferromagnets CaV₃O₇ and SrV₃O₇”).", "A real order can be non-collinear, or repeat over a longer distance than any of the few arrangements that are calculated."], "ground_state": {"method": "r²SCAN+U", "program": "dft", "energy_above_hull_meV_per_atom": 0}, "notes_on_the_results": {"notes": ["By their coarse meshes of k-points, the list's energies can be several meV off.", "The lowest orders that were compared lie within 1 meV per magnetic atom of each other, so in this method the crystal would order only below about 10 K, if at all, unless other pairs of spins couple more strongly.", "The magnetic order is undecided, since the lowest states are too close to rank with confidence. One of them has a net moment of 1.0 μB per formula unit, and the values are for another. Spins are opposed in all of the V2–V2 pairs at 2.99 Å and in none of the V1–V2 pairs at 3.01 Å.", "This is the lowest state found from 54 collinear starts. The list's distances and energies, per V, are from rougher runs with fewer k-points, on the structure relaxed from parallel spins. With the two compared states relaxed and with the full k-points, this state lies 0.7 meV per V below parallel spins. The order that is lowest in the list has no final run to set against this one, so the pattern of the opposed spins is in doubt. In the rougher runs, an opposed order at +0.8 meV per V has a gap in r²SCAN+U that is 0.31 eV wider than parallel spins'. The list leaves out further states, from 0.0 up.", "The electrons with a U may settle in several states, and this is the lowest that a search found in this cell."]}}